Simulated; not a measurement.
{"formula": "Zr2Ni", "space_group": "I4/mcm", "property": "vacancy", "of": {"defect": "Ni vacancy", "charge": 0}, "method": {"name": "r²SCAN supercell, relaxed in a fixed cell", "program": "dft", "known_error": "In 25 pure metals the vacancy's energy was 0.3 eV from the measured one on average and up to 1.1 eV off; no alloy or metallic compound was checked, and of magnetic compounds only two oxides, whose O vacancies were 0.3 and 0.9 eV too high."}, "notes": ["It is in a supercell of 48 atoms that repeats every 10.5 Å.", "In the compound the chemical potential of Ni is at most its element's, and wherever it is lower, the vacancy costs less by as much."], "values": {"formation_energy_with_its_atom_put_in_its_element_eV": 1.92, "the_same_with_no_atom_moved_eV": 1.97, "element_as": "ferromagnetic fcc Ni (space group Fm-3m)", "change_of_net_moment_muB": 0.0}, "structure": {"cell": {"a": 6.473, "c": 5.246}, "sites": [["Zr", "8h", 0.1644, 0.6644, 0], ["Ni", "4a", 0, 0, 0.25]], "relaxed_in": "r²SCAN", "starting_structure": "a measured one from the Crystallography Open Database"}, "ground_state": {"method": "r²SCAN", "program": "dft", "energy_above_hull_meV_per_atom": 0, "magnetic_order": "none"}, "notes_on_the_results": {"notes": ["Relaxing moves the nearest atoms: 2 Ni by 0.09 Å outwards; 8 Zr by 0.01 Å inwards.", "A learned potential (PET-OMat) gave DFT its first guess, and found no other low minimum by pushing the atoms around this vacancy."]}, "run_times": {"this_property": ["The learned potential PET-OMat, relaxations of a supercell with a vacancy (47 atoms, 1 defect position): 24 s on 16 vCPUs (AMD EPYC).", "r²SCAN relaxation in a fixed cell, 2 runs (3×3×3 k-mesh, 4 steps): 31 s (48 atoms) and 35 s (47 atoms) on 16 vCPUs (AMD EPYC).", "r²SCAN single point, 4 runs (47 atoms): from 22 s (3×3×3 k-mesh) to 69 s (192 k-points) on 16 vCPUs (AMD EPYC), summing to 3.6 min.", "r²SCAN single point, 2 runs (6 atoms): 6 s (6×6×6 k-mesh) and 17 s (1,536 k-points) on 4 vCPUs (AMD EPYC).", "Together these used 83 vCPU-minutes.", "Its runs, timed or not, include those on the perfect crystal, but not any shared ones behind its element's energy."]}}